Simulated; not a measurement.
{"formula": "Cs2CdCl2F2", "space_group": "I4/mmm", "property": "band gap", "method": {"name": "HSE06, without phonons or spin–orbit coupling, but for the values that name the coupling", "program": "dft"}, "notes": ["Coordinates of k are in the reciprocal axes of the conventional cell."], "values": {"band_gap_eV": 5.35, "gap_type": "indirect", "valence_top_at": "zone-boundary point k = (0.5, 0.5, 0)", "conduction_bottom_at": "Γ", "least_direct_gap_eV": 5.53, "least_direct_gap_at": "Γ", "band_gap_with_spin_orbit_eV": 5.32}, "structure": {"cell": {"a": 4.725, "c": 16.088}, "sites": [["Cs", "4e", 0, 0, 0.3744], ["Cd", "2a", 0, 0, 0], ["Cl", "4e", 0, 0, 0.1576], ["F", "4c", 0, 0.5, 0]], "relaxed_in": "r²SCAN+rVV10", "starting_structure": "a calculated one, made by putting other elements into a structure from the Materials Project or the Crystallography Open Database and relaxing it with the learned potential PET-OMat"}, "ground_state": {"method": "r²SCAN+rVV10", "program": "dft", "energy_above_hull_meV_per_atom": 13, "band_gap_eV": 4.4, "magnetic_order": "none"}, "notes_on_the_results": {"notes": ["The gap with spin–orbit coupling is HSE06's, less the 0.03 eV that the coupling takes from the gap in r²SCAN on this structure."], "on_the_method": {"known_error": "In our tests on ten ionic halides to which it gave 4 to 6 eV, HSE06 was 1.1 to 2.6 eV narrower than the measured band gap."}}, "run_times": {"this_property": ["HSE06 single point with band energies (7 atoms, 32 k-points, bands at 2 k-points): 9 s on 16 vCPUs (Intel Xeon).", "r²SCAN single point, 2 runs (7 atoms): 5 s (243 k-points) and 6 s (75 k-points) on 4 vCPUs (Intel Xeon).", "r²SCAN single point with band energies, 2 runs (7 atoms, 75 k-points): 6 s (bands at 7 k-points) and 10 s (bands at 39 k-points) on 4 vCPUs (Intel Xeon).", "r²SCAN+SOC single point with band energies (7 atoms, 75 k-points, with a search for the band edges over many further k-points): 4 s on 16 vCPUs (Intel Xeon).", "Together these used 5.3 vCPU-minutes.", "Of these, the runs added for a study of the band edges with spin–orbit coupling (methods run: r²SCAN, r²SCAN+SOC) used 2.9 vCPU-minutes.", "A calculation may also rest on runs that weren't added for it."]}}